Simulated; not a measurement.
{"formula": "Ca3Au2Sn3", "space_group": "Cmcm", "property": "Mössbauer parameters", "of": {"nucleus": "119Sn"}, "method": {"name": "r²SCAN", "program": "dft", "known_error": "In our tests its isomer shifts missed 27 measured ones by 0.12 mm/s on average, and its splittings were typically a quarter off, and too large for tin(II)."}, "notes": ["The parameters are for atoms at rest. Velocities are for the γ ray of 23.87 keV. The splitting has the sign of eQVzz, for the excited level's tabulated quadrupole moment Q of −132 mb (Stone, IAEA, INDC(NDS)-0833, 2021). A site's number counts its element's sites in the structure's order.", "The isomer shift is against CaSnO₃ or SnO₂, from the density at the nucleus by a straight line that is fitted to the measured shifts of 27 sites. How well it ranks similar crystals hasn't been tested.", "Spin–orbit coupling is left out, which can move the gradients at and beside Au and Sn. In our tests it moved some heavy elements' by next to nothing, and Bi's in Bi₂Se₃ by over half."], "values": {"sites": {"Sn1": {"isomer_shift_mm_per_s": 1.88, "quadrupole_splitting_mm_per_s": -0.88, "Vzz_1e21_V_per_m2": 10.3, "asymmetry": 0.39, "Vzz_axis": "along c"}, "Sn2": {"isomer_shift_mm_per_s": 1.94, "quadrupole_splitting_mm_per_s": -1.14, "Vzz_1e21_V_per_m2": 13.7, "asymmetry": 0.19, "Vzz_axis": "at 76° to its shortest bond (to Au)"}}, "mean_isomer_shift_mm_per_s": 1.92}, "structure": {"cell": {"a": 4.663, "b": 11.174, "c": 15.696}, "sites": [["Ca", "4c", 0, 0.1407, 0.25], ["Ca", "8f", 0, 0.4128, 0.1114], ["Au", "8f", 0, 0.2969, 0.6066], ["Sn", "4c", 0, 0.8483, 0.25], ["Sn", "8f", 0, 0.1212, 0.0355]], "relaxed_in": "r²SCAN", "starting_structure": "a guess, made by putting other elements into a known structure and scaling its cell"}, "ground_state": {"method": "r²SCAN", "program": "dft", "energy_above_hull_meV_per_atom": 17, "magnetic_order": "none"}, "notes_on_the_results": {"notes": ["By Löwdin's projections, Sn1's valence shell holds 1.47 s and 3.44 p electrons, of which the p orbital along the axis of Vzz holds 1.03 electrons, and the two across it 1.20 each on average; Sn2's valence shell holds 1.49 s and 3.13 p electrons, of which the p orbital along the axis of Vzz holds 0.91 electrons, and the two across it 1.11 each on average. These counts move charge from anions to cations, so they compare only between sites with like neighbours, and to about 0.03 electron. In our tests such counts followed large changes of a gradient, but not always those of about 10%. In a few test crystals an s electron was worth about +3.6 mm/s of shift, and a p electron −0.4."]}, "run_times": {"this_property": ["r²SCAN single point with electric field gradients, 2 runs (16 atoms): 21 s (288 k-points) and 38 s (480 k-points) on 16 vCPUs (Intel Xeon).", "r²SCAN single point (16 atoms, 288 k-points): 33 s on 16 vCPUs (Intel Xeon).", "Together these used 25 vCPU-minutes."]}}